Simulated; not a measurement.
{"formula": "K3TaF8", "space_group": "P6_3mc", "property": "phonon spectrum", "method": {"name": "harmonic phonons by finite displacements in r²SCAN", "program": "The DFT code for the forces and phonopy 4.13 for the interpolation, with our own scripts for the force constants and sums", "known_error": "In our tests of r²SCAN on insulators without moments, the highest optical frequency at Γ, without any longitudinal shift, was typically 1.3% from the measured one (91 crystals) and the entropy at 298 K 1.2% (62), with nine in ten within about 6 and 4%, but one soft polar mode was 30% too low."}, "notes": ["The force constants are from frozen waves at 4 distinct wavevectors, on a superlattice that is at least 12 Å across.", "The LO–TO splitting is from Born charges and ε∞ found by perturbation theory with r²SCAN.", "The sums over the modes are given whether or not the crystal survives to each temperature, and leave out anharmonicity and thermal expansion.", "An instability between the calculated wavevectors could be missed, as could a weak one to a uniform strain.", "The Debye temperature is that of a Debye spectrum with the same mean frequency, and can lie far from the usual one, which rests on the sound waves.", "The dispersion's lines are in the reciprocal axes of the conventional cell, and run from Γ up to the wave that doubles the primitive cell. A point with * is interpolated, which is least sure for the lowest branches, and can make a real mode imaginary. At ζ = 0 the longitudinal modes have their shift for that direction.", "The values leave out spin–orbit coupling.", "The remaining notes are on the crystal's structure and ground state.", "The gap of a halide in r²SCAN is typically 25 to 35% too narrow, by our tests."], "structure": {"cell": {"a": 8.227, "c": 6.242}, "sites": [["K", "6c", 0.1542, 0.8458, 0], ["Ta", "2b", "1/3", "2/3", 0.4953], ["F", "2a", 0, 0, 0.258], ["F", "2b", "1/3", "2/3", 0.8099], ["F", "6c", 0.2008, 0.7992, 0.5733], ["F", "6c", 0.438, 0.562, 0.2889]], "relaxed_in": "r²SCAN", "starting_structure": "a measured one from the Crystallography Open Database"}, "values": {"has_imaginary_modes": false, "highest_frequency_cm-1": 635, "optical_frequencies_at_gamma_cm-1": [48, 48, 53, 58, 67, 67, 67, 83, 83, 96, 96, 98, 100, 100, 110, 110, 123, 123, 127, 127, 135, 135, 142, 159, 160, 162, 162, 162, 164, 164, 170, 170, 171, 175, 195, 195, 244, 264, 276, 278, 278, 282, 287, 287, 290, 303, 303, 311, 311, 312, 328, 375, 375, 379, 379, 456, 462, 480, 480, 491, 491, 506, 521, 542, 542, 542, 542, 634, 635], "frequencies_at_zone_boundary_cm-1": {"M": [35, 38, 39, 40, 52, 60, 61, 66, 78, 82, 84, 88, 96, 99, 100, 102, 103, 111, 114, 122, 123, 128, 129, 132, 136, 140, 154, 157, 158, 159, 159, 161, 164, 168, 169, 171, 173, 195, 223, 247, 267, 272, 281, 285, 287, 288, 293, 295, 296, 310, 310, 315, 322, 323, 374, 376, 379, 380, 456, 458, 480, 489, 489, 491, 512, 516, 534, 545, 555, 590, 635, 635], "A": [40, 40, 40, 40, 61, 61, 64, 64, 67, 67, 67, 67, 92, 92, 92, 92, 118, 118, 118, 118, 121, 121, 132, 132, 132, 132, 163, 163, 164, 164, 168, 168, 168, 168, 182, 182, 182, 182, 223, 223, 271, 271, 285, 285, 288, 288, 288, 288, 296, 296, 296, 296, 332, 332, 381, 381, 381, 381, 456, 456, 485, 485, 485, 485, 539, 539, 539, 539, 557, 557, 635, 635], "L": [47, 47, 50, 50, 56, 56, 58, 58, 76, 76, 88, 88, 94, 94, 99, 99, 112, 112, 118, 118, 120, 120, 129, 129, 134, 134, 156, 156, 161, 161, 166, 166, 171, 171, 180, 180, 186, 186, 220, 220, 271, 271, 278, 278, 285, 285, 292, 292, 298, 298, 298, 298, 326, 326, 381, 381, 384, 384, 451, 451, 484, 484, 487, 487, 535, 535, 541, 541, 563, 563, 635, 635]}, "dispersion_cm-1": {"(ζ, 0, 0)": {"ζ = 0": [0, 0, 0, 48, 48, 53, 58, 67, 67, 67, 83, 88, 96, 96, 98, 100, 102, 110, 111, 123, 125, 127, 127, 135, 135, 142, 159, 160, 162, 162, 162, 164, 165, 170, 170, 171, 175, 195, 231, 244, 264, 276, 278, 282, 287, 287, 290, 303, 303, 308, 311, 312, 320, 328, 375, 375, 379, 379, 456, 462, 480, 488, 491, 491, 506, 521, 542, 542, 542, 593, 634, 635], "ζ = 1/4*": [21, 21, 39, 48, 48, 51, 60, 65, 76, 76, 83, 85, 95, 96, 99, 101, 104, 110, 113, 122, 126, 126, 128, 133, 136, 141, 157, 158, 159, 161, 162, 162, 163, 169, 169, 171, 174, 195, 228, 245, 266, 274, 280, 283, 287, 289, 289, 298, 301, 308, 310, 316, 319, 326, 374, 375, 379, 380, 456, 460, 480, 488, 490, 491, 508, 520, 536, 543, 551, 592, 634, 635], "ζ = 1/2": [35, 38, 39, 40, 52, 60, 61, 66, 78, 82, 84, 88, 96, 99, 100, 102, 103, 111, 114, 122, 123, 128, 129, 132, 136, 140, 154, 157, 158, 159, 159, 161, 164, 168, 169, 171, 173, 195, 223, 247, 267, 272, 281, 285, 287, 288, 293, 295, 296, 310, 310, 315, 322, 323, 374, 376, 379, 380, 456, 458, 480, 489, 489, 491, 512, 516, 534, 545, 555, 590, 635, 635]}, "(ζ, ζ, 0)": {"ζ = 0": [0, 0, 0, 48, 48, 53, 58, 67, 67, 67, 83, 88, 96, 96, 98, 100, 102, 110, 111, 123, 125, 127, 127, 135, 135, 142, 159, 160, 162, 162, 162, 164, 165, 170, 170, 171, 175, 195, 231, 244, 264, 276, 278, 282, 287, 287, 290, 303, 303, 308, 311, 312, 320, 328, 375, 375, 379, 379, 456, 462, 480, 488, 491, 491, 506, 521, 542, 542, 542, 593, 634, 635], "ζ = 1/3*": [35, 35, 43, 48, 48, 59, 68, 73, 75, 75, 81, 94, 94, 97, 104, 104, 104, 113, 113, 122, 122, 127, 127, 134, 137, 137, 155, 155, 156, 158, 160, 160, 165, 165, 167, 169, 175, 211, 211, 247, 270, 270, 280, 286, 286, 290, 294, 294, 294, 312, 312, 314, 322, 322, 374, 377, 377, 381, 457, 457, 479, 488, 491, 491, 514, 514, 538, 549, 549, 590, 635, 635], "ζ = 1/2": [35, 38, 39, 40, 52, 60, 61, 66, 78, 82, 84, 88, 96, 99, 100, 102, 103, 111, 114, 122, 123, 128, 129, 132, 136, 140, 154, 157, 158, 159, 159, 161, 164, 168, 169, 171, 173, 195, 223, 247, 267, 272, 281, 285, 287, 288, 293, 295, 296, 310, 310, 315, 322, 323, 374, 376, 379, 380, 456, 458, 480, 489, 489, 491, 512, 516, 534, 545, 555, 590, 635, 635]}, "(0, 0, ζ)": {"ζ = 0": [0, 0, 0, 48, 48, 53, 58, 67, 67, 67, 83, 83, 96, 96, 100, 100, 107, 110, 110, 123, 123, 127, 127, 135, 135, 142, 159, 160, 162, 162, 164, 164, 170, 170, 171, 172, 195, 195, 201, 244, 264, 276, 278, 278, 287, 287, 290, 294, 303, 303, 311, 311, 328, 333, 375, 375, 379, 379, 458, 462, 480, 480, 491, 491, 521, 542, 542, 542, 542, 572, 634, 635], "ζ = 1/4*": [24, 24, 42, 47, 47, 57, 61, 66, 66, 67, 75, 75, 94, 94, 95, 95, 112, 116, 116, 122, 122, 126, 126, 134, 136, 136, 161, 162, 164, 165, 165, 166, 166, 169, 172, 172, 191, 191, 209, 237, 266, 274, 282, 282, 287, 287, 287, 290, 300, 300, 304, 304, 329, 333, 378, 378, 381, 381, 457, 458, 481, 481, 489, 489, 536, 540, 540, 541, 541, 568, 635, 635], "ζ = 1/2": [40, 40, 40, 40, 61, 61, 64, 64, 67, 67, 67, 67, 92, 92, 92, 92, 118, 118, 118, 118, 121, 121, 132, 132, 132, 132, 163, 163, 164, 164, 168, 168, 168, 168, 182, 182, 182, 182, 223, 223, 271, 271, 285, 285, 288, 288, 288, 288, 296, 296, 296, 296, 332, 332, 381, 381, 381, 381, 456, 456, 485, 485, 485, 485, 539, 539, 539, 539, 557, 557, 635, 635]}}, "density_of_states": {"bin_width_cm-1": 40, "percent_of_modes": [2, 12, 13, 13, 13, 2, 4, 13, 3, 6, 0, 3, 6, 6, 1, 3]}, "mean_frequency_cm-1": 248, "mean_frequency_by_element_cm-1": {"K": 131, "Ta": 190, "F": 299}, "debye_temperature_of_the_mean_frequency_K": 475, "widest_gap_cm-1": 66, "branch_groups": [{"branches": 26, "range_cm-1": [0, 142], "kinetic_energy_percent": {"F": 44, "K": 42, "Ta": 14}}, {"branches": 14, "range_cm-1": [154, 247], "kinetic_energy_percent": {"F": 50, "K": 49}}, {"branches": 14, "range_cm-1": [264, 333], "kinetic_energy_percent": {"F": 89}}, {"branches": 4, "range_cm-1": [374, 384], "kinetic_energy_percent": {"F": 100}}, {"branches": 2, "range_cm-1": [450, 462], "kinetic_energy_percent": {"F": 100}}, {"branches": 4, "range_cm-1": [479, 491], "kinetic_energy_percent": {"F": 98}}, {"branches": 6, "range_cm-1": [506, 593], "kinetic_energy_percent": {"F": 86, "Ta": 14}}, {"branches": 2, "range_cm-1": [634, 635], "kinetic_energy_percent": {"F": 100}}], "zero_point_energy_meV_per_atom": 46.1, "vibrational_free_energy_meV_per_atom": {"50 K": 45, "100 K": 42, "200 K": 26, "298 K": 0, "600 K": -118, "1000 K": -332}, "vibrational_entropy_J_per_K_mol_atoms": {"50 K": 3.6, "100 K": 10.0, "200 K": 20.8, "298 K": 28.9, "600 K": 44.9, "1000 K": 57.3}, "isochoric_heat_capacity_J_per_K_mol_atoms": {"50 K": 6.2, "100 K": 12.3, "200 K": 18.7, "298 K": 21.5, "600 K": 23.9, "1000 K": 24.6}, "isochoric_specific_heat_at_298_K_J_per_g_K": 0.573, "mean_on_site_force_constant_N_per_m": {"K": 45, "Ta": 728, "F": 132}, "rms_displacement_along_one_axis_at_298_K_Å": {"K": 0.139, "Ta": 0.108, "F": 0.158}, "rms_displacement_along_one_axis_at_0_K_Å": {"K": 0.062, "Ta": 0.035, "F": 0.071}, "rms_displacement_by_axis_at_298_K_Å": {"K": {"c": 0.137, "perpendicular to c": 0.14}, "Ta": {"c": 0.115, "perpendicular to c": 0.105}, "F": {"c": 0.161, "perpendicular to c": 0.156}}}, "ground_state": {"method": "r²SCAN", "program": "dft", "energy_above_hull_meV_per_atom": 0, "magnetic_order": "none"}, "notes_on_the_results": {"notes": ["The optical frequencies at Γ are without the shift of the longitudinal modes, which takes none above the highest.", "The zone's boundary is listed only where a wave doubles the cell. The softest mode there has 50% of its kinetic energy on Ta, 36% on F and 13% on K, and moves the atoms mostly along c. F moves furthest."]}, "run_times": {"this_property": ["r²SCAN single point (24 atoms, 48 k-points): 34 s on 4 vCPUs (Intel Xeon).", "r²SCAN single point, 70 runs: from 8 s (24 atoms, 48 k-points) to 34 s (48 atoms, 24 k-points) on 16 vCPUs (AMD EPYC), summing to 23 min.", "r²SCAN DFPT permittivity and Born charges with their ground state (24 atoms, 36 k-points, further k-points of its own for the field's response): 16 s on 16 vCPUs (AMD EPYC).", "phonopy, phonon spectrum and thermal properties from given force constants (24 atoms): 7 s on 4 vCPUs (Intel Xeon).", "phonopy, phonon density of states from given force constants (24 atoms): 2 s on 4 vCPUs (Intel Xeon).", "phonopy, phonon dispersion from given force constants (24 atoms): 2 s on 4 vCPUs (Intel Xeon).", "Together these used 6.2 vCPU-hours."]}}